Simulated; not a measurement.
{"material": "amorphous Al₅₈Si₂₁La₁₂Ba₉ oxide", "family": "silicate glasses and oxynitrides", "design": {"base": "Al", "second": "Ba", "second_percent": 9, "third": "La", "third_percent": 12, "fourth": "Si", "fourth_percent": 21, "nitrogen": 0}, "nominal_atomic_percent": {"Al": 22.66, "Ba": 3.52, "La": 4.69, "O": 60.94, "Si": 8.2}, "method": "One cell of this glass, which learned potentials quenched from the melt and DFT then relaxed. One cell's values scatter about the glass's. Springs kept the hot anions from pairing. So fast a quench leaves more disorder than a real glass has, and the composition may really crystallise or unmix. VASP then calculated the cells in r²SCAN+rVV10 at one k-point, without spin. A cell counts as relaxed if no force is over 0.15 eV/Å. A learned potential proposes how the ions follow a strain or a field, and directions in which it slides are pinned. That can leave one cell's modulus a fifth too high. The moduli are Voigt's averages, an upper bound. Neighbours are counted within 1.32 times the cation's usual distance to its three nearest anions, and their means are over the cations. The mean bond length averages each kind of bond's median. The formation energy is from the elements' crystals and molecules, whose runs had their own cutoff and k-meshes, with no correction. The electrons' responses are plain r²SCAN's. The spectrum is of independent electrons on a finer mesh, with the empty bands raised by HSE06's shift. Tauc's line is fitted where α is 30,000 to 200,000 per cm, and no gap is given where it ends well below the cells' lowest transitions. The index is at 633 nm, from ε∞ in a finite field, with that spectrum's dispersion.", "check_against_measurements": {"summary": "Against measurements on dense films and bulk glasses of oxides and oxynitrides, this method's mean error, and its root-mean-square error in a change, were: density 1% low and 5% (45 cases); Young's modulus 18% low and 21% (29 cases); index 1% high and 3% (34 cases); dielectric constant κ 3% low and 37% (76 cases); Tauc gap 13% low and 23% (31 cases, and 1 with no value). Over amorphous materials of all sorts, they were 1% high and 2% for 50 bond lengths, and 1% high and 13% for 53 coordination numbers. No formation energy or thermal conductivity was compared.", "properties": {"density": {"bar": "met", "least_change_taken_as_resolved": "12%"}, "Young's modulus": {"bar": "missed, with an error in a change of 21% (23% among films), against a bar of 11% and 64% for predicting no change", "least_change_taken_as_resolved": "26%"}, "refractive index": {"bar": "missed, with an error in a change of 4.1% among films, against a bar of 3.5% and 19% for predicting no change", "least_change_taken_as_resolved": "7%"}, "dielectric constant κ": {"bar": "missed, with an error in a change of 37% (45% among films), against a bar of 15% and 90% for predicting no change", "least_change_taken_as_resolved": "57%"}, "Tauc gap": {"bar": "missed, with an error in a change of 23%, against a bar of 9% and 39% for predicting no change", "least_change_taken_as_resolved": "26%"}, "mean bond length": {"bar": "missed, with an error in a change of 2.7% among films, against a bar of 2% and 22% for predicting no change", "least_change_taken_as_resolved": "4%"}, "mean coordination number": {"bar": "missed, with an error in a change of 13% (15% among films), against a bar of 10% and 69% for predicting no change", "least_change_taken_as_resolved": "17%"}}}, "atoms_in_the_cell": {"Al": 23, "Ba": 4, "La": 5, "O": 62, "Si": 8}, "density_g_per_cm3": 3.778, "youngs_modulus_gpa": 92.612, "mean_coordination": 5.0, "mean_bond_length_angstrom": 2.054, "formation_energy_ev_per_atom": -3.271, "static_dielectric_constant": 9.869, "refractive_index": 1.698, "tauc_gap_ev": 6.367, "bulk_modulus_gpa": 73.496, "shear_modulus_gpa": 35.897, "electronic_dielectric_constant": 2.839, "hse06_gap_between_levels_at_gamma_ev": 5.531, "failures": [], "structure_from_the_learned_potential": {"cubic_cell_side_angstrom": 11.067, "positions_angstrom": {"Al": [[7.814, 7.949, 3.432], [7.858, 7.247, 9.294], [1.592, 5.464, 0.238], [5.411, 7.967, 8.706], [2.079, 1.703, 9.13], [2.994, 4.463, 8.713], [7.261, 1.719, 3.238], [8.492, 7.933, 6.267], [10.095, 5.923, 4.66], [4.828, 5.594, 10.34], [2.709, 9.336, 5.897], [5.505, 7.943, 1.755], [1.122, 8.569, 10.624], [2.407, 7.347, 8.187], [1.568, 0.42, 6.682], [0.227, 3.095, 10.85], [5.79, 5.564, 3.733], [9.197, 8.571, 0.569], [4.439, 0.069, 8.013], [3.603, 8.073, 0.116], [5.494, 10.248, 3.883], [6.359, 9.882, 10.196], [7.795, 3.815, 5.458]], "Ba": [[10.724, 10.012, 3.908], [2.539, 6.386, 3.465], [8.256, 4.882, 0.948], [4.113, 2.517, 4.733]], "La": [[7.905, 0.776, 6.327], [9.579, 4.51, 7.973], [10.48, 9.869, 8.302], [5.952, 2.749, 8.953], [3.323, 0.508, 0.608]], "O": [[1.424, 4.65, 1.845], [0.349, 3.065, 3.824], [8.807, 7.1, 10.739], [1.799, 7.192, 0.461], [0.39, 3.738, 6.422], [7.178, 8.813, 9.01], [3.003, 4.964, 10.409], [5.012, 9.761, 8.886], [6.284, 6.51, 9.612], [5.326, 8.995, 0.273], [9.306, 7.485, 4.688], [4.849, 6.823, 4.513], [0.263, 4.802, 10.385], [4.798, 9.338, 5.269], [7.057, 8.035, 5.172], [4.635, 6.676, 0.75], [8.218, 2.43, 4.482], [6.482, 0.58, 10.788], [3.677, 8.483, 2.103], [2.741, 4.563, 5.366], [0.944, 9.917, 6.239], [10.343, 1.342, 5.773], [6.813, 6.607, 2.651], [8.998, 9.591, 6.512], [1.757, 1.653, 5.455], [8.721, 6.914, 7.748], [5.575, 4.154, 0.184], [1.621, 2.027, 10.803], [3.249, 10.874, 6.733], [7.782, 3.189, 7.121], [9.104, 4.94, 5.676], [10.623, 9.24, 10.875], [3.746, 1.06, 9.34], [6.299, 0.657, 4.315], [1.039, 0.547, 8.329], [4.728, 4.616, 8.692], [4.664, 4.663, 2.732], [0.59, 6.104, 5.457], [9.116, 1.141, 11.061], [5.584, 7.422, 7.091], [2.429, 3.0, 8.084], [10.414, 3.191, 1.336], [6.319, 4.457, 4.911], [10.214, 5.249, 3.036], [1.679, 10.431, 2.111], [7.952, 0.537, 2.183], [2.601, 9.497, 10.748], [8.145, 3.21, 9.742], [2.952, 7.858, 6.669], [10.507, 2.56, 9.343], [7.959, 9.807, 0.206], [3.79, 7.346, 9.384], [4.02, 10.825, 3.12], [4.142, 2.333, 1.718], [6.627, 3.016, 2.246], [2.252, 9.019, 4.209], [1.926, 5.6, 7.756], [5.73, 1.069, 7.357], [6.372, 9.063, 2.901], [1.021, 8.132, 8.899], [9.084, 8.435, 2.301], [8.763, 0.722, 8.525]], "Si": [[9.076, 1.859, 9.613], [7.867, 0.317, 0.613], [5.444, 7.867, 5.592], [0.342, 2.451, 5.338], [0.081, 4.006, 2.523], [1.506, 4.993, 6.236], [2.863, 9.69, 2.879], [5.179, 3.536, 1.652]]}}, "structure_relaxed_by_dft": {"cubic_cell_side_angstrom": 11.064, "positions_angstrom": {"Al": [[7.809, 7.953, 3.419], [7.849, 7.235, 9.287], [1.561, 5.468, 0.215], [5.413, 7.973, 8.717], [2.051, 1.685, 9.137], [2.975, 4.447, 8.709], [7.275, 1.724, 3.252], [8.465, 7.93, 6.252], [10.104, 5.939, 4.661], [4.812, 5.589, 10.336], [2.711, 9.334, 5.886], [5.509, 7.932, 1.742], [1.122, 8.574, 10.608], [2.421, 7.34, 8.177], [1.55, 0.419, 6.675], [0.215, 3.086, 10.857], [5.787, 5.578, 3.741], [9.199, 8.565, 0.559], [4.426, 0.081, 8.009], [3.605, 8.073, 0.113], [5.492, 10.244, 3.875], [6.362, 9.889, 10.195], [7.824, 3.835, 5.493]], "Ba": [[10.705, 10.048, 3.89], [2.548, 6.376, 3.409], [8.238, 4.875, 0.941], [4.143, 2.501, 4.773]], "La": [[7.895, 0.785, 6.339], [9.646, 4.523, 8.007], [10.465, 9.835, 8.265], [5.98, 2.758, 8.963], [3.298, 0.526, 0.63]], "O": [[1.396, 4.638, 1.813], [0.341, 3.051, 3.81], [8.808, 7.09, 10.729], [1.784, 7.193, 0.454], [0.414, 3.759, 6.394], [7.18, 8.804, 9.023], [2.979, 4.972, 10.396], [5.027, 9.77, 8.867], [6.28, 6.492, 9.614], [5.334, 8.966, 0.247], [9.291, 7.487, 4.681], [4.829, 6.821, 4.519], [0.227, 4.793, 10.366], [4.793, 9.344, 5.268], [7.039, 8.027, 5.153], [4.616, 6.663, 0.754], [8.212, 2.439, 4.511], [6.489, 0.589, 10.796], [3.678, 8.486, 2.086], [2.769, 4.571, 5.335], [0.942, 9.905, 6.223], [10.349, 1.35, 5.802], [6.796, 6.614, 2.639], [8.966, 9.6, 6.487], [1.761, 1.649, 5.443], [8.737, 6.933, 7.744], [5.557, 4.15, 0.19], [1.609, 2.023, 10.811], [3.237, 10.872, 6.728], [7.808, 3.196, 7.149], [9.142, 4.95, 5.705], [10.611, 9.238, 10.84], [3.727, 1.06, 9.336], [6.308, 0.651, 4.312], [1.031, 0.515, 8.331], [4.709, 4.593, 8.691], [4.672, 4.66, 2.749], [0.618, 6.128, 5.429], [9.144, 1.105, 0.006], [5.615, 7.427, 7.102], [2.357, 2.999, 8.099], [10.382, 3.178, 1.335], [6.366, 4.496, 4.916], [10.2, 5.248, 3.041], [1.663, 10.416, 2.11], [7.973, 0.539, 2.202], [2.606, 9.492, 10.733], [8.166, 3.202, 9.784], [2.989, 7.868, 6.674], [10.518, 2.533, 9.339], [7.951, 9.795, 0.216], [3.796, 7.341, 9.382], [4.008, 10.818, 3.124], [4.135, 2.33, 1.741], [6.63, 3.003, 2.247], [2.252, 8.996, 4.204], [1.944, 5.602, 7.731], [5.709, 1.098, 7.352], [6.367, 9.068, 2.887], [1.023, 8.109, 8.885], [9.091, 8.431, 2.293], [8.731, 0.711, 8.543]], "Si": [[9.084, 1.841, 9.629], [7.875, 0.308, 0.63], [5.427, 7.864, 5.6], [0.348, 2.457, 5.332], [0.06, 4.0, 2.517], [1.532, 5.011, 6.203], [2.855, 9.678, 2.876], [5.178, 3.532, 1.665]]}}, "run_times": ["melt and quench on the learned potential PET-MAD-S 1.6 (with VASP's single points, to correct its pressure), 6 runs (100 to 102 atoms): 5,603 to 6,930 s each on 4 vCPUs (AMD EPYC, Intel Xeon).", "r²SCAN+rVV10 relaxation in VASP, 6 runs (100 to 102 atoms): 343 to 1,553 s each on 16 vCPUs (AMD EPYC, Intel Xeon).", "r²SCAN response to a field in VASP, 4 runs (100 to 102 atoms): 976 to 1,983 s each on 16 vCPUs (AMD EPYC).", "r²SCAN+rVV10 force constants in VASP, 4 runs (100 to 102 atoms): 529 to 798 s each on 16 vCPUs (AMD EPYC, Intel Xeon).", "r²SCAN+rVV10 elastic constants in VASP, 6 runs (100 to 102 atoms): 633 to 1,314 s each on 16 vCPUs (AMD EPYC, Intel Xeon).", "HSE06 levels in VASP, 4 runs (100 to 102 atoms): 142 to 248 s each on 16 vCPUs (AMD EPYC, Intel Xeon).", "r²SCAN optical spectrum in VASP, 4 runs (100 to 102 atoms): 545 to 1,121 s each on 16 vCPUs (AMD EPYC, Intel Xeon)."]}